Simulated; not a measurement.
{"formula": "MgIn4", "space_group": "I4/m", "property": "optical response and colour of a metal", "method": {"name": "r²SCAN", "program": "dft", "known_error": "In our tests on 21 metals, its reflectance near 633 nm missed the measured one by 4 percentage points in the median, but by 19 to 28 in copper, TiN and AuAl₂, and in an earlier test by 38 in VN."}, "notes": ["The spectrum is that of independent particles, without local fields or spin–orbit coupling. The free electrons' damping isn't calculated, but taken as 0.1 eV. The transitions between bands are smeared by 0.1 eV, and their lifetimes, which would smooth peaks and dips, are left out.", "A reflectance is a flat surface's at normal incidence, and the colour is that of its mirror reflection in daylight. They and ε are means over polarisations. The film is free-standing and has that mean ε, and the sunlight is AM1.5G. The sphere is far smaller than the wavelength, and a value for a range is a mean over photon energy.", "The lowest plasmon is taken as the first energy at which ε₁ rises through zero with an ε₂ under 2, or under 5 if that zero is sharp. The strongest peak of energy loss can lie far higher. Over 8 eV ε₁ often grazes zero, so the plasmon can be many eV wide, and another zero could have counted. Its energy hasn't been tested against measurement."], "structure": {"cell": {"a": 7.42, "c": 4.503}, "sites": [["Mg", "2a", 0, 0, 0], ["In", "8h", 0.2016, 0.3958, 0]], "relaxed_in": "r²SCAN", "starting_structure": "a calculated one from the Alexandria database"}, "values": {"unscreened_plasma_energy_of_free_electrons_eV": 8.67, "least_unscreened_plasma_energy_over_polarisations_eV": 8.61, "polarisation_of_plasmon_and_onset": "none, as they are those of the mean ε", "lowest_plasmon_eV": 11.22, "interband_onset_eV": null, "reflectance_percent": {"450 nm": 90, "550 nm": 90, "633 nm": 90, "650 nm": 90}, "permittivity_at_633_nm": {"ε1": -42, "ε2": 15}, "interband_ε2": {"0.5 eV": 142, "0.75 eV": 124, "1 eV": 88, "1.25 eV": 48, "1.5 eV": 34, "2 eV": 14, "3 eV": 4.1, "5 eV": 0.82}, "plasmonic_quality_−ε1/ε2_at_633_nm": 2.8, "colour_CIELAB": {"L*": 96, "a*": 0, "b*": 0, "C*": 0}, "sunlight_absorbed_by_an_opaque_piece_percent": 10, "daylight_through_a_10_nm_film_percent": 14, "width_of_hyperbolic_range_eV": 0.0, "absorption_of_a_small_sphere_in_water_um2_per_um3": {"400 to 700 nm": 3.4, "700 to 1350 nm": 0.9}, "mean_interband_ε2_from_800_to_2500_nm": 83}, "ground_state": {"method": "r²SCAN", "program": "dft", "energy_above_hull_meV_per_atom": 27, "magnetic_order": "none"}, "notes_on_the_results": {"notes": ["The free electrons' plasma energy is 8.67 eV (8.6 across c and 8.8 along c). With the transitions between bands, the lowest plasmon lies at 11.22 eV, where the mean ε₁ rises through zero and ε₂, with the free electrons' part, is 0.07.", "The mean ε₂ of the transitions between bands is already over 1 at 0.3 eV, the lowest energy that is looked at, so no onset is given. But it falls under 1 higher up. Counting only energies below 5 eV, it stays there longest from 4.72 eV, and that stretch lasts up to 20 eV, as far as is looked. A clear window, in which it stays under 1 just above the plasmon, is looked for only where the plasmon lies under 5 eV.", "The absorption of a small sphere of it in water has no strong, clear peak between 0.5 and 5 eV, but rises to 74 μm² per μm³ by 5 eV. The sphere's plasmon needs ε₁ near −3.5 and a small ε₂."]}, "run_times": {"this_property": ["r²SCAN single point with independent-particle optics (5 atoms, 500 k-points, 250-point k-mesh for the optics, 68 bands, k·p interpolation between the k-points): 43 s on 4 vCPUs (AMD EPYC)."]}}